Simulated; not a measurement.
{"formula": "K8Pd3H8", "space_group": "C2/m", "property": "electric field gradients and quadrupole couplings", "method": {"name": "r²SCAN", "program": "dft", "known_error": "In our tests on 74 crystals, 83 quadrupole couplings of various elements lay typically 10% from the measured ones, and within 25% four times in five, though small ones can be far off."}, "notes": ["The gradients are for atoms at rest. Vzz is the tensor's principal value of largest size. A coupling is the size of eQVzz/h, for the isotope's tabulated quadrupole moment Q (Stone, IAEA, INDC(NDS)-0833, 2021). A site's number counts its element's sites in the structure's order.", "Our tests had no ²H."], "caution": "Some of these results are doubtful; see the notes after them.", "values": {"sites": {"K1": {"Vzz_1e21_V_per_m2": -2.41, "asymmetry": 0.72, "Vzz_axis": "along b (towards a neighbouring H)", "isotope": "39K", "quadrupole_coupling_size_MHz": 3.52, "highest_NQR_line_MHz": 1.9}, "K2": {"Vzz_1e21_V_per_m2": 2.66, "asymmetry": 0.01, "Vzz_axis": "at 81° to the line to its nearest atom, an H", "isotope": "39K", "quadrupole_coupling_size_MHz": 3.88, "highest_NQR_line_MHz": 1.94}, "K3": {"Vzz_1e21_V_per_m2": 3.3, "asymmetry": 0.06, "Vzz_axis": "at 80° to the line to its nearest atom, an H", "isotope": "39K", "quadrupole_coupling_size_MHz": 4.82, "highest_NQR_line_MHz": 2.41}, "K4": {"Vzz_1e21_V_per_m2": 2.29, "asymmetry": 0.1, "Vzz_axis": "at 84° to the line to its nearest atom, an H", "isotope": "39K", "quadrupole_coupling_size_MHz": 3.35, "highest_NQR_line_MHz": 1.68}, "Pd1": {"Vzz_1e21_V_per_m2": null}, "Pd2": {"Vzz_1e21_V_per_m2": null}, "H1": {"Vzz_1e21_V_per_m2": 0.83, "asymmetry": 0.02, "isotope": "2H", "quadrupole_coupling_size_MHz": 0.057, "highest_NQR_line_MHz": 0.043}, "H2": {"Vzz_1e21_V_per_m2": 0.48, "asymmetry": 0.26, "isotope": "2H", "quadrupole_coupling_size_MHz": 0.033, "highest_NQR_line_MHz": 0.027}, "H3": {"Vzz_1e21_V_per_m2": 0.61, "asymmetry": 0.26, "isotope": "2H", "quadrupole_coupling_size_MHz": 0.042, "highest_NQR_line_MHz": 0.034}, "H4": {"Vzz_1e21_V_per_m2": 0.65, "asymmetry": 0.32, "isotope": "2H", "quadrupole_coupling_size_MHz": 0.045, "highest_NQR_line_MHz": 0.038}}}, "structure": {"cell": {"a": 20.379, "b": 5.431, "c": 7.99, "beta": 109.59}, "sites": [["K", "4i", 0.1109, 0, 0.4321], ["K", "4i", 0.1677, 0, 0.9479], ["K", "4i", 0.2895, 0, 0.7056], ["K", "4i", 0.4734, 0, 0.2254], ["Pd", "2a", 0, 0, 0], ["Pd", "4i", 0.3208, 0, 0.3116], ["H", "4i", 0.0202, 0, 0.8133], ["H", "4i", 0.2345, 0, 0.3215], ["H", "4i", 0.3221, 0, 0.0942], ["H", "4i", 0.3878, 0, 0.5138]], "relaxed_in": "r²SCAN", "starting_structure": "a calculated one from the Alexandria database"}, "ground_state": {"method": "r²SCAN", "program": "dft", "energy_above_hull_meV_per_atom": 36, "magnetic_order": "none"}, "notes_on_the_results": {"notes": ["In 10²¹ V/m², Vzz comes out as −27.3 (asymmetry 0.02) at Pd1 and +30.8 (asymmetry 0.05) at Pd2. That isn't given as a value, since it's what is left of large parts that cancel, on which our codes have disagreed.", "The remaining notes are on the crystal's structure and ground state.", "At its size, the gap in r²SCAN is typically 20 to 40% too narrow, by our tests, and can be under half the real one."]}, "run_times": {"this_property": ["r²SCAN single point with electric field gradients (19 atoms, 96 k-points): 10 s on 16 vCPUs (Intel Xeon)."]}}